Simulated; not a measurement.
{"formula": "EuGe2", "space_group": "Cmmm", "property": "optical response and colour of a metal", "method": {"name": "r²SCAN", "program": "dft", "known_error": "In our tests on 21 metals, its reflectance near 633 nm missed the measured one by 4 percentage points in the median, but by 19 to 28 in copper, TiN and AuAl₂, and in an earlier test by 38 in VN."}, "notes": ["The spectrum is that of independent particles, without local fields or spin–orbit coupling. The free electrons' damping isn't calculated, but taken as 0.1 eV. The transitions between bands are smeared by 0.1 eV, and their lifetimes, which would smooth peaks and dips, are left out.", "A reflectance is a flat surface's at normal incidence, and the colour is that of its mirror reflection in daylight. They and ε are means over polarisations. The film is free-standing and has that mean ε, and the sunlight is AM1.5G. The sphere is far smaller than the wavelength, and a value for a range is a mean over photon energy.", "These are the figures of the magnetic order that is given, and can change much with that order. The plasma energy and colour can be far off if the moments are false. r²SCAN misplaces the f levels of Eu, so the transitions from or to them are unreliable.", "The lowest plasmon is taken as the first energy at which ε₁ rises through zero with an ε₂ under 2, or under 5 if that zero is sharp. The strongest peak of energy loss can lie far higher. Over 8 eV ε₁ often grazes zero, so the plasmon can be many eV wide, and another zero could have counted. Its energy hasn't been tested against measurement.", "The remaining notes are on the crystal's structure and ground state.", "r²SCAN puts Eu's filled 4f levels too high, which narrows the gap of a compound of divalent Eu or closes it, and its volume can be 5% too small.", "r²SCAN can choose the wrong magnetic order in a metal."], "values": {"unscreened_plasma_energy_of_free_electrons_eV": 3.95, "least_unscreened_plasma_energy_over_polarisations_eV": 2.91, "polarisation_of_plasmon_and_onset": "along a", "lowest_plasmon_eV": 13.45, "interband_onset_eV": null, "reflectance_percent": {"450 nm": 51, "550 nm": 54, "633 nm": 54, "650 nm": 56}, "permittivity_at_633_nm": {"ε1": -5.0, "ε2": 15}, "interband_ε2": {"0.5 eV": 47, "0.75 eV": 67, "1 eV": 47, "1.25 eV": 34, "1.5 eV": 30, "2 eV": 15, "3 eV": 9.4, "5 eV": 7.9}, "plasmonic_quality_−ε1/ε2_at_633_nm": 0.33, "colour_CIELAB": {"L*": 78, "a*": -1, "b*": 3, "C*": 4}, "sunlight_absorbed_by_an_opaque_piece_percent": 40, "daylight_through_a_10_nm_film_percent": 28, "width_of_hyperbolic_range_eV": 0.0, "absorption_of_a_small_sphere_in_water_um2_per_um3": {"400 to 700 nm": 19, "700 to 1350 nm": 5.1}, "mean_interband_ε2_from_800_to_2500_nm": 46}, "structure": {"cell": {"a": 4.565, "b": 7.216, "c": 4.297}, "sites": [["Eu", "2a", 0, 0, 0], ["Ge", "4j", 0, 0.3275, 0.5]], "relaxed_in": "r²SCAN", "starting_structure": "a calculated one from the Materials Project"}, "ground_state": {"method": "r²SCAN", "program": "dft", "energy_above_hull_meV_per_atom": 54, "magnetic_order": "antiferromagnetic"}, "notes_on_the_results": {"notes": ["The free electrons' plasma energy is 3.95 eV (4.8 along a, 3.9 along b and 2.9 along c). The plasmon is given for light polarised along a, where the crystal conducts best. That polarisation's ε₁ first rises through zero at 0.60 eV, but with an ε₂ of 109 that is too damped to count as a plasmon. The lowest zero that is sharp, or has little loss, is the plasmon at 13.45 eV.", "Up to 8 eV, the mean ε₂ of the transitions between bands has a local peak of 67 at 0.8 eV. For light polarised along a, the ε₂ of the transitions between bands is already over 1 at 0.3 eV, the lowest energy that is looked at, so no onset is given. A clear window, in which it stays under 1 just above the plasmon, is looked for only where the plasmon lies under 5 eV.", "At 633 nm, by axis, ε is −15 + 20i along a, 0.03 + 18i along b and −0.59 + 8.0i along c. Depending on the polarisation, it reflects 70% along a, 52% along b and 40% along c, a contrast of 30 points.", "The absorption of a small sphere of it in water has no strong, clear peak between 0.5 and 5 eV, but rises to 59 μm² per μm³ by 5 eV. The sphere's plasmon needs ε₁ near −3.5 and a small ε₂.", "From 2.21 eV to 6.12 eV, ε₁ is negative for one polarisation and positive for another, and that is the widest of several such stretches. But to count as hyperbolic it has to be larger in size than ε₂ in both, and no such range is 0.05 eV wide. Within that stretch it comes nearest at 3.22 eV, where ε is −5.6 + 9.2i along a, 1.1 + 14i along b and 2.9 + 4.8i along c.", "The remaining notes are on the crystal's structure and ground state.", "The crystal's relaxation began in space group P-3m1 with 3 atoms in the primitive cell, and didn't keep that symmetry.", "The crystal lies 54 meV per atom above another structure of this formula, one from the Materials Project in space group P-3m1."]}, "run_times": {"this_property": ["r²SCAN single point with independent-particle optics (6 atoms, 2,048 k-points, 65 empty bands, spin-polarised): 31 min on 16 vCPUs (AMD EPYC)."]}}